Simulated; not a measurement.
{"formula": "LiBa2ReO6", "space_group": "Fm-3m", "property": "electronic permittivity and Born charges", "method": {"name": "HSE06 perturbation theory, with the ions held, on the structure from r²SCAN", "program": "dft", "known_error": "In our tests of HSE06 on 19 crystals without moments, the electronic permittivity was typically 2% from the measured one, and at worst 35% too low."}, "notes": ["The indices and the reflectance, at normal incidence, hold well below the gap and above the vibrations, and the polarisability is by Clausius and Mossotti's relation.", "Tensors have x along a and y in the plane of a and b, and a Born tensor is that of the atom at its site's listed position, with a row for each direction of the field.", "The structure's stability wasn't tested in HSE06.", "The values leave out spin–orbit coupling.", "The remaining notes are on the crystal's structure and ground state.", "The gap in r²SCAN is typically 20 to 30% too narrow, by our tests."], "structure": {"cell": {"a": 8.123}, "sites": [["Li", "4a", 0, 0, 0], ["Ba", "8c", 0.25, 0.25, 0.25], ["Re", "4b", 0.5, 0.5, 0.5], ["O", "24e", 0.2685, 0, 0]], "relaxed_in": "r²SCAN", "starting_structure": "a calculated one from the Materials Project"}, "values": {"electronic_permittivity": 4.09, "refractive_index": 2.02, "principal_refractive_indices": [2.023, 2.023, 2.023], "birefringence": 0.0, "reflectance_below_the_gap": 0.115, "electronic_polarisability_Å3_per_formula_unit": 16.2, "electronic_permittivity_tensor": [[4.09, 0, 0], [0, 4.09, 0], [0, 0, 4.09]], "born_charges_e": [{"site": "Li", "mean": 1.64}, {"site": "Ba", "mean": 2.79}, {"site": "Re", "mean": 6.89}, {"site": "O", "mean": -2.35, "tensor": [[-3.52, 0, 0], [0, -1.77, 0], [0, 0, -1.77]]}]}, "ground_state": {"method": "r²SCAN", "program": "dft", "energy_above_hull_meV_per_atom": 0, "magnetic_order": "none"}, "run_times": {"this_property": ["HSE06 single point (10 atoms, 3×3×3 k-mesh): 8 s on 16 vCPUs (AMD EPYC).", "HSE06 DFPT permittivity and Born charges with their ground state (10 atoms, 3×3×3 k-mesh, further k-points of its own for the field's response): 25 s on 16 vCPUs (AMD EPYC).", "Together these used 8.8 vCPU-minutes."]}}